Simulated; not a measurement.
{"formula": "Cs2La2HfS6", "space_group": "C2/m", "property": "electric field gradients and quadrupole couplings", "method": {"name": "r²SCAN+rVV10", "program": "dft", "known_error": "In our tests on 74 crystals, 83 quadrupole couplings of various elements lay typically 10% from the measured ones, and within 25% four times in five, though small ones can be far off."}, "notes": ["The gradients are for atoms at rest. Vzz is the tensor's principal value of largest size. A coupling is the size of eQVzz/h, for the isotope's tabulated quadrupole moment Q (Stone, IAEA, INDC(NDS)-0833, 2021). A site's number counts its element's sites in the structure's order.", "Spin–orbit coupling is left out, which can move the gradients at and beside Hf. In our tests it moved some heavy elements' by next to nothing, and Bi's in Bi₂Se₃ by over half.", "The remaining notes are on the crystal's structure and ground state.", "The gap in r²SCAN+rVV10 is typically 20 to 30% too narrow, by our tests."], "structure": {"cell": {"a": 7.138, "b": 12.196, "c": 8.476, "beta": 106.74}, "sites": [["Cs", "4g", 0, 0.172, 0], ["La", "4h", 0, 0.334, 0.5], ["Hf", "2c", 0, 0, 0.5], ["S", "4i", 0.2361, 0, 0.3207], ["S", "8j", 0.2127, 0.151, 0.6798]], "relaxed_in": "r²SCAN+rVV10", "starting_structure": "a calculated one from the Alexandria database"}, "values": {"sites": {"Cs": {"Vzz_1e21_V_per_m2": -12.1, "asymmetry": 0.17, "isotope": "133Cs", "quadrupole_coupling_size_MHz": 1.0, "highest_NQR_line_MHz": 0.214}, "La": {"Vzz_1e21_V_per_m2": 7.77, "asymmetry": 0.03, "Vzz_axis": "at 61° to its shortest bond (to S)", "isotope": "139La", "quadrupole_coupling_size_MHz": 38.7, "highest_NQR_line_MHz": 8.29}, "Hf": {"Vzz_1e21_V_per_m2": -2.09, "asymmetry": 0.06, "isotope": "177Hf", "quadrupole_coupling_size_MHz": 170, "highest_NQR_line_MHz": 36.4}, "S1": {"Vzz_1e21_V_per_m2": 1.74, "asymmetry": 0.31, "isotope": "33S", "quadrupole_coupling_size_MHz": 2.91, "highest_NQR_line_MHz": 1.48}, "S2": {"Vzz_1e21_V_per_m2": 2.05, "asymmetry": 0.24, "isotope": "33S", "quadrupole_coupling_size_MHz": 3.44, "highest_NQR_line_MHz": 1.73}}}, "ground_state": {"method": "r²SCAN+rVV10", "program": "dft", "energy_above_hull_meV_per_atom": 48, "magnetic_order": "none"}, "run_times": {"this_property": ["r²SCAN+rVV10 single point with electric field gradients (11 atoms, 108 k-points): 15 s on 16 vCPUs (Intel Xeon)."]}}